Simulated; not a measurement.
{"formula": "Zn3Ta2O8", "space_group": "C2/c", "property": "a calculation that gave no result", "of": {"calculation": "a search for hops in a learned potential", "settings": {"ion": "O", "by": "interstitial"}}, "method": {"name": "a search for hops in a learned potential, for the crystal as relaxed in r²SCAN", "program": "UPET 0.3.1, and the DFT code"}, "notes": ["The remaining notes are on the crystal's structure and ground state.", "In a wide-gap oxide of Ti, V, Nb, Ta, Mo or W, the gap in r²SCAN is typically 0 to 15% below the measured edge of absorption, by our tests."], "structure": {"cell": {"a": 8.866, "b": 8.41, "c": 9.504, "beta": 116.1}, "sites": [["Zn", "4e", 0, 0.2378, 0.25], ["Zn", "8f", 0.1579, 0.4778, 0.9954], ["Ta", "8f", 0.0813, 0.1424, 0.6272], ["O", "8f", 0.04, 0.1014, 0.1045], ["O", "8f", 0.0548, 0.3639, 0.5905], ["O", "8f", 0.15, 0.1345, 0.8552], ["O", "8f", 0.1968, 0.3767, 0.3547]], "relaxed_in": "r²SCAN", "starting_structure": "a calculated one from the Materials Project"}, "ground_state": {"method": "r²SCAN", "program": "dft", "energy_above_hull_meV_per_atom": 0, "magnetic_order": "none"}, "notes_on_the_results": {"notes": ["No barrier is given for interstitial O, since the search in the learned potential failed to reach the saddle of a hop that may decide the barrier, and a second search, in PET-OMat, gave no sound path either. So DFT had no sound path to calculate. The search ran in the learned potential PET-MAD, in a supercell of 78 atoms that repeats every 8.9 Å, with the crystal's lattice held. The interstitial and its saddles were then relaxed again in a cell of 312 atoms (17.1 Å), whose energies are given. The potential has no notion of charge. The interstitial can rest in several forms. Form A is at (0.15, 0.63, 0.10), with 1 Ta at 2.03 Å, 1 Zn at 2.07 Å and 1 O at 1.47 Å. Form B, which is 0.19 eV higher, is at (0.12, 0.65, 0.22), with 1 Ta at 1.97 Å and 1 O at 1.46 Å. Form C, which is 0.21 eV higher, is at (0.18, 0.73, 0.33), with 1 Ta at 2.03 Å and 1 O at 1.47 Å. Form D, which is 0.26 eV higher, is at (0.30, 0.03, 0.66), with 1 Zn at 1.97 Å, 1 Ta at 2.05 Å and 1 O at 1.47 Å. Form E, which is 0.31 eV higher, is at (0.24, 0.38, 0.45), with 1 Zn at 1.95 Å, 1 Ta at 2.02 Å and 1 O at 1.46 Å. Form G, which is 0.44 eV higher, is a pair of O atoms 1.46 Å apart that share one O3 site. Form F is 0.35 eV higher. Energies are counted from the interstitial's lowest form. The interstitial's lowest hops are one from form A to form B, in which 2 atoms move together, by 1.12 and 0.81 Å, with its saddle at 0.36 eV; one from form B to form G, in which 3 atoms move together, by 2.23, 1.12 and 0.76 Å, at 0.44 eV; one from form C to form G, of 0.76 Å, at 0.46 eV; one from form E to form F, in which 2 atoms move, but not in step, by 2.39 and 0.83 Å, at 0.47 eV (1.31 in the smaller cell); one from form D to form E, in which 2 atoms move together, by 0.79 and 0.76 Å, at 0.54 eV. Of 80 candidate hops, 22 were followed to a saddle. As the potential relaxes them, without DFT, the hops that it followed to a saddle cross the crystal along [1 0 −1] at 1.16 eV, which fails a check and may be far off. That figure doesn't count as a value. Halfway along, and roughly relaxed by the potential in the smaller cell, 4 hops whose saddles weren't reached lie at 0.23 eV (though its saddle is probably over 0.36), 0.41 eV, 0.43 eV and 0.73 eV. The search broke down there, so that is no result. Their bands had their highest images at 1.95 eV, 2.57 eV, 10.41 eV and 11.94 eV when given up, which is no result either. The search was then repeated with PET-OMat as the potential. As the potential relaxes them, without DFT, the hops that it followed to a saddle cross the crystal along c at 0.48 eV, which fails a check and may be far off. That figure doesn't count as a value. Halfway along, and roughly relaxed by the potential in the smaller cell, 5 hops whose saddles weren't reached lie at 0.02 eV (though its saddle is probably over 0.21), 0.35 eV, 0.44 eV, 0.82 eV and 1.12 eV. The search broke down there, so that is no result. Their bands had their highest images at 4.80 eV, 11.32 eV, 3.47 eV, 8.52 eV and 19.85 eV when given up, which is no result either. Every barrier, place, length and energy here, but the perfect crystal's, comes from structures that the learned potential relaxed and DFT didn't. Fixed settings of the search for hops, unless a run says otherwise: BFGS relaxes the defect's forms to 0.015 eV/Å or for 150 steps, whichever comes first. Each hop is first relaxed halfway along, in up to 5 of the roomiest ways past the atoms in between. Only hops that may bear on a barrier, and a few more, get a band, by one of those ways. Another way gets one only if its middle lies below that band's top, so a lower way can be missed. A band starts with 5 to 9 images between its ends, and has springs of 1 eV/Å² and the improved tangent. FIRE moves it to 0.3 eV/Å or for 25 steps, and then, with its top image climbing and looser limits for the others, to 0.04 eV/Å or for 80 steps. A band that passes a resting place is split there. A top image that hasn't settled is then moved on its own, by BFGS. A hop is given up if its ends relax to other places, if over 0.12 eV/Å is left on its top image, or if an atom jumps over 2.2 Å between images. In a larger cell BFGS relaxes each form and saddle to 0.01 eV/Å or for 110 steps, with a saddle kept from moving along its band. Any band still running 120 minutes into the search is stopped, and so is any relaxation at 180 minutes. Within one search, any second potential only recalculates the energies, with no atom moved, and its figures aren't given here."]}, "run_times": {"this_calculation": ["The learned potential PET-MAD, relaxations and nudged elastic bands for an interstitial's hops, then single points of the smaller cell in PET-OMat (79 atoms, at least 22 paths, minima and saddles relaxed again with 313 atoms): 2.1 h on 16 vCPUs (AMD EPYC).", "The learned potential PET-OMat, relaxations and nudged elastic bands for an interstitial's hops, then single points of the smaller cell in PET-MAD (79 atoms, at least 33 paths, minima and saddles relaxed again with 313 atoms): 2.1 h on 16 vCPUs (Intel Xeon).", "Together these used 68 vCPU-hours."]}}